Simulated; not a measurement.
{"formula": "C8H9NO9Zn", "space_group": "P-1", "property": "refractive index and optical absorption", "method": {"name": "r²SCAN+rVV10 by independent particles, moved to HSE06's gap, without excitons, local fields, phonons or spin–orbit coupling", "program": "dft", "known_error": "In our tests on 54 crystals with direct gaps over 1.2 eV, it missed the refractive index measured below the gap by 3% on average, while Abbe numbers were about a quarter too high, and absorption near the edge was often only half the measured."}, "notes": ["Local fields would lower the index and the absorption most for light polarised perpendicular to its chains.", "The onsets share the error of HSE06's gap. In our tests on 150 semiconductors to which it gave 1 to 4 eV, HSE06 missed the measured gap by 0.3 eV on average, and was up to about 1 eV too narrow in ionic ones.", "The remaining notes are on the crystal's structure and ground state.", "The gap in r²SCAN+rVV10 is typically 20 to 30% too narrow, by our tests."], "structure": {"cell": {"a": 6.878, "b": 7.21, "c": 10.612, "alpha": 97.47, "beta": 91.79, "gamma": 100.31}, "sites": [["N", "2i", 0.158, 0.139, 0.0931], ["H", "2i", 0.029, 0.4887, 0.3384], ["H", "2i", 0.0942, 0.1369, 0.44], ["H", "2i", 0.135, 0.3389, 0.5263], ["H", "2i", 0.1934, 0.9452, 0.2744], ["H", "2i", 0.1818, 0.513, 0.1004], ["H", "2i", 0.2501, 0.4726, 0.3171], ["H", "2i", 0.2738, 0.005, 0.8679], ["H", "2i", 0.2862, 0.6993, 0.925], ["H", "2i", 0.3509, 0.0999, 0.3542], ["Zn", "2i", 0.2645, 0.7789, 0.4863], ["C", "2i", 0.2239, 0.4448, 0.011], ["C", "2i", 0.2242, 0.2502, 0.993], ["C", "2i", 0.2773, 0.1566, 0.8807], ["C", "2i", 0.2821, 0.547, 0.9125], ["C", "2i", 0.3279, 0.2589, 0.7807], ["C", "2i", 0.3324, 0.4556, 0.797], ["C", "2i", 0.3752, 0.1539, 0.6574], ["C", "2i", 0.3862, 0.5759, 0.693], ["O", "2i", 0.0351, 0.2262, 0.4975], ["O", "2i", 0.055, 0.2035, 0.1732], ["O", "2i", 0.16, 0.5633, 0.3308], ["O", "2i", 0.2055, 0.9809, 0.0917], ["O", "2i", 0.244, 0.9915, 0.3614], ["O", "2i", 0.2475, 0.5754, 0.6107], ["O", "2i", 0.3218, 0.9763, 0.6428], ["O", "2i", 0.4449, 0.3251, 0.2995], ["O", "2i", 0.4646, 0.251, 0.5789]], "relaxed_in": "r²SCAN+rVV10", "starting_structure": "a measured one from the Crystallography Open Database"}, "values": {"refractive_index_at_long_wavelengths": 1.76, "electronic_permittivity": 3.11, "refractive_index_at_589_nm": 1.82, "refractive_index_at_589_nm_by_polarisation": {"at 27° from a": 1.59, "at 33° from b": 1.85, "at 35° from c": 2.0}, "birefringence_at_long_wavelengths": 0.332, "birefringence_at_589_nm": 0.408, "abbe_number": 17, "onset_of_direct_absorption_at_1_per_μm_eV": 3.71, "onset_above_band_gap_eV": 0.02, "onset_of_direct_absorption_at_10_per_μm_eV": 3.81, "direct_absorption_at_589_nm_per_μm": 0, "efficiency_of_an_ideal_solar_cell_0.5_μm_thick_by_direct_absorption_percent": 0.5}, "ground_state": {"method": "r²SCAN+rVV10", "program": "dft", "energy_above_hull_meV_per_atom": 247, "magnetic_order": "none"}, "notes_on_the_results": {"notes": ["Every transition is moved up by 1.07 eV, which makes the least direct gap 3.70 eV, as in HSE06. That is also its band gap, to within 0.02 eV.", "The transition across r²SCAN+rVV10's least direct gap, at Γ, is forbidden or nearly so: its Kane energy 2|p|²/m is under 0.01 eV. The first transition at that point whose mean Kane energy is 1 eV or more lies 1.66 eV higher.", "Some polarisation reaches 1 per μm at 3.70 eV, and at 3.83 eV all of them do, a spread of 0.13 eV. The first polarisation lies at 13° from c and the last at 26° from a, 80° apart.", "Up to 11 eV, the mean ε₂, smoothed, has peaks of 3.7 at 4.0 eV, 3.4 at 5.8 eV, 2.6 at 6.9 eV and 2.0 at 8.1 eV.", "The remaining notes are on the crystal's structure and ground state.", "Its volume ends 6% smaller than in the measured structure from which it began. The calculation leaves out thermal and zero-point expansion."]}, "run_times": {"this_property": ["HSE06 single point with band energies (56 atoms, 24 k-points, bands at 5 k-points): 47 s on 32 vCPUs (AMD EPYC).", "r²SCAN+rVV10 single point with independent-particle optics, 2 runs (56 atoms, 36 k-points): 39 s (1 k-point for the optics, 77 empty bands) and 6.2 min (129 empty bands) on 16 vCPUs (AMD EPYC).", "Together these used 2.3 vCPU-hours."]}}